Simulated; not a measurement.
{"formula": "La6Sn3O2", "space_group": "I4/mmm", "property": "surface energy and work function", "of": {"face": "(1 0 3)", "termination": "Sn, with 2 La at 1.20 Å beneath it as cut"}, "method": {"name": "r²SCAN on a slab", "program": "dft", "known_error": "In our r²SCAN tests, work functions were 0.2 eV too low on average and up to 0.7 (37 faces of 16 crystals), and five elements' mean surface energies within 21% of measurement; compounds' are untested."}, "notes": ["The surface stress is rough: in our test on one face of a metal, it went from 0.8 to 1.9 N/m with the mesh and the thickness.", "The cut isn't flat, but goes round some atoms.", "The cut breaks 13.4 La–Sn (3.28 to 3.52 Å), 8.0 La–La (3.48 to 3.89 Å) and 2.7 La–O (2.53 Å) bonds per nm², for the two new faces together.", "The slab is bare and stoichiometric. A learned potential (PET-OMat) chose its cut and starting positions, from which r²SCAN relaxed it. A reconstruction may have been missed, and no other thickness was tried.", "The values leave out spin–orbit coupling."], "values": {"surface_energy_J_per_m2": 0.91, "work_function_eV": 3.08, "tensile_surface_stress_averaged_over_directions_N_per_m": 1.2, "outer_atoms_move_out_from_slab_middle_A": {"Sn": -0.28}}, "structure": {"cell": {"a": 4.927, "c": 26.526}, "sites": [["La", "4e", 0, 0, 0.3046], ["La", "8g", 0, 0.5, 0.0818], ["Sn", "2a", 0, 0, 0], ["Sn", "4e", 0, 0, 0.1764], ["O", "4e", 0, 0, 0.3963]], "relaxed_in": "r²SCAN", "starting_structure": "a calculated one from the Alexandria database", "slab": {"atoms": 33, "thickness_A": 12.9, "surface_cell": {"a": 4.93, "b": 15.38, "gamma": 99.2}}}, "ground_state": {"method": "r²SCAN", "program": "dft", "energy_above_hull_meV_per_atom": 28, "magnetic_order": "none"}, "run_times": {"this_property": ["The learned potential PET-OMat, first guess at the structure, which DFT may not use (11 atoms): 8 s on 4 vCPUs (AMD EPYC).", "The learned potential PET-OMat, screening and relaxations of candidate slabs, 3 runs (at most 112 atoms): from 81 s (1 face) to 3.5 min (13 faces) on 16 vCPUs (AMD EPYC), summing to 6.3 min.", "r²SCAN relaxation in a fixed cell, 3 runs (cell with vacuum): from 10 s (11 atoms, 64 k-points, 4 steps) to 2.0 min (33 atoms, 24 k-points, 7 steps) on 16 vCPUs (AMD EPYC), summing to 3.9 min.", "r²SCAN single point (11 atoms, 121 k-points, cell with vacuum): 30 s on 4 vCPUs (AMD EPYC).", "r²SCAN single point, 5 runs: from 24 s (11 atoms, 605 k-points) to 93 s (33 atoms, 44 k-points, cell with vacuum) on 16 vCPUs, summing to 5.2 min.", "Together these used 4.1 vCPU-hours.", "These runs were for 3 cuts of its faces together."]}}